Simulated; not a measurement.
{"formula": "SrLa2ThN4", "space_group": "Fmm2", "property": "relaxed structure and formation energy", "method": {"name": "r²SCAN", "program": "our DFT code", "known_error": "On compounds other than oxides and halides in our tests, it missed measured formation enthalpies by 0.06 eV per atom and volumes by 1.6% on average. Its competing phases and elements may have used any of our builds. Put on one zero, their energies agreed within 0.13 meV per atom in nine of ten, but about one magnetic run in fifty ended in another state."}, "notes": ["A learned potential took the relaxation's first steps, and DFT finished it. No distortion of lower symmetry was looked for, except any that an order of spins or orbitals brings, so the crystal may be unstable against one.", "The values with spin–orbit coupling rest on a further run, with no atom moved. All the others leave it out. In our tests on ThN and ThTe, the coupling raised the formation energy by 0.01 eV per atom in our DFT code, but by 0.06 and 0.03 in VASP.", "The hull is built from a list of measured and predicted phases of these elements, in the same method. Most of those were relaxed by a learned potential and then loosely by DFT, which in a few left the potential's cell as it was.", "In our tests the cohesive energies of Th to Cm missed by up to 1 eV per atom.", "A label such as N1 counts that element's sites, in the structure's order.", "The formation energy is relative to fcc Sr (ferromagnetic in r²SCAN, unlike the real metal; the moments lower that metal by about 8 meV per Sr atom), double hcp La, fcc Th and N₂ molecules.", "Our list of phases has no other structure of this formula, so none was compared.", "Thorium has no stable isotope, so this crystal is radioactive.", "With spin–orbit coupling a gap in r²SCAN is usually too narrow, so it needn't be nearer the real one than the gap without."], "structure": {"cell": {"a": 7.476, "b": 10.611, "c": 7.463}, "sites": [["Sr", "4a", 0, 0, 0], ["La", "8b", 0.25, 0.25, 0.2467], ["Th", "4a", 0, 0, 0.4914], ["N", "8c", 0, 0.2265, 0.5168], ["N", "8d", 0.2364, 0, 0.2706]], "relaxed_in": "r²SCAN", "before_relaxation": {"source": "a calculated one, made by putting other elements into a structure from the Materials Project or the Crystallography Open Database and relaxing it with the learned potential PET-OMat", "space_group": "Fmm2", "cell": {"a": 7.502, "b": 10.598, "c": 7.495}, "sites": [["Sr", "4a", 0, 0, 0], ["La", "8b", 0.25, 0.25, 0.2456], ["Th", "4a", 0, 0, 0.4907], ["N", "8c", 0, 0.2267, 0.52], ["N", "8d", 0.2358, 0, 0.272]]}}, "values": {"formation_energy_eV_per_atom": -1.511, "energy_above_hull_meV_per_atom": 22, "cohesive_energy_eV_per_atom": 5.85, "band_gap_eV": 0.92, "gap_is_direct": false, "least_direct_gap_eV": 0.94, "density_g_per_cm3": 7.33, "volume_Å3_per_atom": 18.5, "magnetic_order": "none", "formation_energy_with_spin_orbit_eV_per_atom": -1.512, "band_gap_with_spin_orbit_eV": 0.69, "least_direct_gap_with_spin_orbit_eV": 0.69, "dimensions_of_bonding": 3, "is_polar": true, "nearest_neighbours_Å": {"Th–N": 2.41, "La–N": 2.55, "Sr–N": 2.61}, "neighbours": {"Sr": "6 N (2 at 2.61, 2 at 2.68 and 2 at 2.90 Å) [SrN₆ octahedron, uneven bonds, angles 82 to 98°]", "La": "6 N (2 at 2.55, 2 at 2.66 and 2 at 2.76 Å), 4 Th (2 at 3.72 and 2 at 3.76 Å), 4 Sr (2 at 3.73 and 2 at 3.76 Å) and 4 La (2 at 3.73 and 2 at 3.74 Å) [LaN₆ octahedron, angles 81 to 97°]", "Th": "6 N (2 at 2.41, 2 at 2.42 and 2 at 2.87 Å), 4 Sr (1 at 3.67, 2 at 3.74 and 1 at 3.80 Å) and 8 La (4 at 3.72 and 4 at 3.76 Å) [ThN₆ octahedron, uneven bonds, angles 87 to 94°]", "N1": "1 Th at 2.41 Å, 4 La (2 at 2.55 and 2 at 2.76 Å) and 1 Sr at 2.90 Å", "N2": "2 Th at 2.42 and 2.87 Å, 2 Sr at 2.61 and 2.68 Å and 2 La at 2.66 Å"}, "lowest_mixture_of_other_formulas": [{"formula": "LaN", "space_group": "I4mm", "share_of_atoms": 0.5, "formation_energy_eV_per_atom": -1.531, "structure_is_from": "our own calculations"}, {"formula": "SrThN2", "space_group": "R-3m", "share_of_atoms": 0.5, "formation_energy_eV_per_atom": -1.535, "structure_is_by_analogy": true}], "energy_above_that_mixture_meV_per_atom": 22}, "notes_on_the_results": {"notes": ["Through its 6 N, Sr shares edges with 8 La and 4 Th, and corners with 4 Sr (Sr–N–Sr 172°) and 2 Th. Through its 6 N, La shares edges with 4 Sr, 4 La and 4 Th, and corners with 6 La (La–N–La 168 to 171°). Through its 6 N, Th shares edges with 4 Sr and 8 La, and corners with 2 Sr and 4 Th (Th–N–Th 176°).", "The LaN in the mixture lies 12 meV per atom below a measured form, which is in space group Fm-3m (COD 1537959).", "No moments survive from a start with parallel spins.", "The band gap is indirect, from Γ to the zone-boundary point k = (0, 1, 0). The least direct gap lies at the zone-boundary point k = (0, 1, 0). Here k is in the reciprocal axes of the conventional cell.", "At its size, the gap in r²SCAN is typically 20 to 40% too narrow, by our tests, and can be under half the real one."]}, "run_times": {"relaxation_and_ground_state": ["The learned potential PET-MAD, first guess at the structure, which DFT may not use (8 atoms): 18 s on 4 vCPUs (AMD EPYC).", "Our DFT code, r²SCAN single point, 4 runs (8 atoms): from 5 s (75 k-points) to 15 s (245 k-points) on 4 vCPUs (Intel Xeon), summing to 49 s.", "Our DFT code, r²SCAN relaxation (8 atoms, 128 k-points, 7 steps): 25 s on 4 vCPUs (Intel Xeon).", "Our DFT code, r²SCAN single point with band energies, 2 runs (8 atoms, 144 k-points): 10 s (bands at 8 k-points) and 30 s (bands at 149 k-points) on 4 vCPUs (Intel Xeon).", "Our DFT code, r²SCAN+SOC single point with band energies (8 atoms, 75 k-points, bands at 8 k-points): 15 s on 4 vCPUs (Intel Xeon).", "Our DFT code, r²SCAN+SOC single point with band energies (8 atoms, 75 k-points, with a search for the band edges over many further k-points): 23 s on 16 vCPUs (Intel Xeon).", "Together these used 16 vCPU-minutes."]}}